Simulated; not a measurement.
{"material": "Ti₂Ga₃ on ZnTe(001)", "family": "metallic compounds on III–V and II–VI semiconductors", "design": {"semiconductor": "ZnTe", "face": "(001)", "contact": "Ti2Ga3"}, "name": "Ti₂Ga₃ on ZnTe(001)", "semiconductor": "ZnTe", "semiconductor_face": "(001)", "contact": "Ti2Ga3", "contact_structure": "relaxed from COD 1522704", "contact_space_group": "P4/m", "spin": "none, so any magnetic order is left out", "terminating_element": null, "segregated_element": null, "method": "Periodic cells of alternating semiconductor and contact, each with two interfaces and its own orientation of the contact, which takes the strain. The learned potential PET-MAD chose each cell's endings and arrangement. Our DFT code then relaxed all but the semiconductor's middle in r²SCAN (PAW, 480 eV). A barrier joins r²SCAN's Fermi level to the bulk's HSE06 band edges through the electrostatic potential in that middle, with spin–orbit coupling in the valence edge. It and the interface energy are means of the cell's two interfaces. The interface energy is against the bulk semiconductor and the strained contact, whose strain energy is the learned potential's, at the chemical potentials given, which are in the middle of any range that is left free, and against the pure element for any added atoms. That with no reservoir has each cell at the potentials that favour it least, of those that the two crystals allow. A relaxation has settled once its forces are under 0.12 eV/Å and the next step promises under 0.03 eV, or once they are under 0.35 eV/Å and two steps have gained under 0.03 eV.", "check_against_measurements": {"summary": "This method failed its comparison with measurements on such contacts. Against 47 published barriers of cleanly laid contacts on III–V crystals, nearly all pure metals and two on an antimony-covered face, it was 0.30 eV off (root mean square), and 0.19 eV too low on average. The difference between two contacts on one crystal was 0.22 eV off, which is worse than the 0.17 eV of predicting none, though the difference between two semiconductors under one metal did beat that. These compounds, the ordered alloys and interface energies are unchecked. So these values are this method's, and aren't known to be a real contact's.", "properties": {}}, "notes": ["every interface is clean and at 0 K; the search lets the outer 3 to 4 Å of each crystal mix, which for a reactive metal can take up most or all of the contact, as that may be only 11 Å thick", "the search is short and can miss the lowest arrangement, and the barriers have no image lowering or band bending", "the k-mesh is shifted to leave out the zone's centre, so states at a band's very edge aren't sampled; a negative barrier means that the Fermi level lies in the band, and its size is rough", "VASP supplied the band edges' small steps from the k-mesh to the true extrema, and the spin–orbit shift", "the comparison with measurements above has no II–VI crystal; in a separate one, electron barriers on ZnS, ZnTe and CdTe were nearly 0.4 eV too low"], "caution": "Some of these results are doubtful; see the notes after them.", "electron_barrier_eV": 1.45, "hole_barrier_eV": 0.51, "hse06_band_gap_eV": 1.96, "interface_energy_J_per_m2": 0.92, "interface_energy_with_no_reservoir_J_per_m2": 1.54, "values_are": "means over the cells", "cells_without_a_result": 0, "barrier_standard_error_eV": 0.3, "barrier_standard_error_is": "from these cells' scatter", "chemical_potentials_against_the_elements_eV": {"Zn": -0.57, "Te": -0.57, "Ti": -0.64, "Ga": -0.43}, "cells": [{"contact_face": "(001)", "contact_strains_percent": [-2.0, -2.0], "area_angstrom2": 37.4, "formula": "Ga18Te18Ti15Zn15", "electron_barrier_eV": 1.75, "hole_barrier_eV": 0.21, "interface_energy_J_per_m2": 0.78, "rough_electron_barriers_at_the_semiconductors_upper_and_lower_faces_from_the_field_in_its_middle_eV": [2.02, 1.49], "k_mesh": [4, 4, 1], "largest_force_eV_per_angstrom": 0.064, "relaxation_settled": true, "thickest_mixed_layer_angstrom": 0.0, "contact_atoms": 33, "contact_atoms_over_3.6_angstrom_from_the_semiconductors": 25, "structure_from_the_learned_potential": {"lattice_angstrom": [[4.324, 4.324, 0.0], [-4.324, 4.324, 0.0], [1.751, -1.479, 39.734]], "species": ["Ga", "Ga", "Ga", "Ga", "Ga", "Ti", "Ti", "Ti", "Ga", "Te", "Te", "Zn", "Zn", "Te", "Te", "Zn", "Zn", "Te", "Te", "Zn", "Zn", "Te", "Te", "Zn", "Zn", "Te", "Te", "Zn", "Zn", "Te", "Te", "Zn", "Zn", "Te", "Te", "Zn", "Zn", "Te", "Te", "Zn", "Te", "Te", "Ti", "Ti", "Ti", "Ti", "Ga", "Ga", "Ga", "Ga", "Ga", "Ti", "Ti", "Ti", "Ti", "Ga", "Ga", "Ga", "Ga", "Ga", "Ga", "Ti", "Ti", "Ti", "Ti", "Ga"], "cartesian_positions_angstrom": [[-0.862, 0.945, -16.78], [-1.81, 3.496, -16.743], [0.748, 4.369, -16.742], [1.63, 1.691, -16.683], [-0.013, 6.896, -16.659], [1.905, 6.026, -14.809], [-0.94, 5.051, -14.713], [-3.855, 4.426, -14.628], [2.052, 3.358, -14.62], [-0.373, 2.488, -13.121], [0.153, 6.694, -12.725], [-2.348, 5.126, -12.413], [2.233, 6.382, -10.979], [2.18, 4.052, -10.006], [-2.163, 4.39, -9.864], [0.12, 4.352, -8.413], [4.236, 4.332, -8.398], [-0.01, 2.175, -6.883], [0.011, 6.491, -6.869], [2.162, 6.486, -5.35], [2.162, 2.162, -5.35], [-2.162, 4.324, -3.822], [2.162, 4.324, -3.822], [4.324, 4.324, -2.293], [0.0, 4.324, -2.293], [0.0, 2.162, -0.764], [0.0, 6.486, -0.764], [2.162, 6.486, 0.764], [2.162, 2.162, 0.764], [-2.162, 4.324, 2.293], [2.162, 4.324, 2.293], [4.324, 4.324, 3.822], [0.0, 4.324, 3.822], [0.0, 2.162, 5.35], [0.0, 6.486, 5.35], [2.168, 6.48, 6.907], [2.156, 2.156, 6.904], [-2.386, 4.316, 8.438], [2.376, 4.313, 8.44], [-0.007, 4.448, 9.222], [-0.007, 2.052, 11.099], [-0.011, 6.301, 11.517], [3.573, 4.352, 12.919], [-2.0, 2.726, 12.944], [-2.366, 5.607, 12.944], [0.71, 3.998, 12.971], [-0.018, 2.008, 14.918], [-3.44, 3.798, 14.926], [2.526, 2.921, 14.928], [-0.937, 4.548, 14.939], [1.773, 5.425, 14.942], [3.533, 4.488, 16.951], [-2.496, 5.562, 16.951], [0.752, 3.86, 16.943], [-1.871, 2.78, 16.949], [-0.021, 6.334, 16.992], [2.512, 2.931, 18.97], [-0.921, 4.532, 18.966], [-0.02, 2.015, 18.964], [-3.434, 3.809, 18.966], [1.777, 5.42, 18.974], [3.533, 4.506, 20.999], [-2.487, 5.554, 20.952], [0.758, 3.843, 21.004], [-1.878, 2.798, 20.981], [-0.019, 6.329, 21.029]]}, "structure_relaxed_in_r2scan": {"lattice_angstrom": [[4.324, 4.324, 0.0], [-4.324, 4.324, 0.0], [1.77, -1.503, 39.765]], "species": ["Ga", "Ga", "Ga", "Ga", "Ga", "Ti", "Ti", "Ti", "Ga", "Te", "Te", "Zn", "Zn", "Te", "Te", "Zn", "Zn", "Te", "Te", "Zn", "Zn", "Te", "Te", "Zn", "Zn", "Te", "Te", "Zn", "Zn", "Te", "Te", "Zn", "Zn", "Te", "Te", "Zn", "Zn", "Te", "Te", "Zn", "Te", "Te", "Ti", "Ti", "Ti", "Ti", "Ga", "Ga", "Ga", "Ga", "Ga", "Ti", "Ti", "Ti", "Ti", "Ga", "Ga", "Ga", "Ga", "Ga", "Ga", "Ti", "Ti", "Ti", "Ti", "Ga"], "cartesian_positions_angstrom": [[-0.878, 0.973, -16.76], [-1.821, 3.539, -16.736], [0.738, 4.387, -16.732], [1.582, 1.718, -16.677], [-0.008, 6.923, -16.664], [1.921, 6.066, -14.779], [-1.006, 5.173, -14.756], [-3.923, 4.406, -14.587], [2.026, 3.383, -14.642], [-0.35, 2.45, -13.096], [0.156, 6.645, -12.695], [-2.337, 5.006, -12.446], [2.232, 6.359, -10.924], [2.19, 4.022, -10.003], [-2.151, 4.386, -9.882], [0.14, 4.348, -8.408], [4.238, 4.326, -8.401], [-0.008, 2.172, -6.888], [0.014, 6.489, -6.874], [2.162, 6.486, -5.35], [2.162, 2.162, -5.35], [-2.162, 4.324, -3.822], [2.162, 4.324, -3.822], [4.324, 4.324, -2.293], [0.0, 4.324, -2.293], [0.0, 2.162, -0.764], [0.0, 6.486, -0.764], [2.162, 6.486, 0.764], [2.162, 2.162, 0.764], [-2.162, 4.324, 2.293], [2.162, 4.324, 2.293], [4.324, 4.324, 3.822], [0.0, 4.324, 3.822], [0.0, 2.162, 5.35], [0.0, 6.486, 5.35], [2.169, 6.473, 6.885], [2.154, 2.145, 6.883], [-2.386, 4.307, 8.429], [2.396, 4.303, 8.429], [0.006, 4.412, 9.076], [-0.013, 2.038, 11.123], [-0.002, 6.307, 11.518], [3.53, 4.355, 12.93], [-2.004, 2.767, 12.934], [-2.349, 5.582, 12.916], [0.73, 3.994, 12.981], [-0.023, 2.011, 14.933], [-3.446, 3.804, 14.941], [2.517, 2.907, 14.944], [-0.942, 4.557, 14.955], [1.776, 5.442, 14.958], [3.521, 4.481, 16.969], [-2.488, 5.557, 17.005], [0.76, 3.873, 16.96], [-1.88, 2.799, 16.992], [-0.022, 6.339, 17.014], [2.5, 2.938, 18.998], [-0.914, 4.523, 18.996], [-0.021, 2.02, 18.986], [-3.449, 3.814, 18.994], [1.782, 5.422, 19.001], [3.527, 4.5, 21.034], [-2.486, 5.556, 20.964], [0.761, 3.861, 21.064], [-1.886, 2.798, 20.994], [-0.024, 6.334, 21.052]]}}, {"contact_face": "(100)", "contact_strains_percent": [2.5, -2.0], "area_angstrom2": 74.8, "formula": "Ga40Te32Ti29Zn27", "electron_barrier_eV": 1.16, "hole_barrier_eV": 0.8, "interface_energy_J_per_m2": 1.05, "rough_electron_barriers_at_the_semiconductors_upper_and_lower_faces_from_the_field_in_its_middle_eV": [1.67, 0.64], "k_mesh": [4, 2, 1], "largest_force_eV_per_angstrom": 0.096, "relaxation_settled": true, "thickest_mixed_layer_angstrom": 0.0, "contact_atoms": 69, "contact_atoms_over_3.6_angstrom_from_the_semiconductors": 50, "structure_from_the_learned_potential": {"lattice_angstrom": [[4.324, 4.324, 0.0], [-8.647, 8.647, 0.0], [-2.895, -0.397, 38.307]], "species": ["Ga", "Ga", "Ga", "Ti", "Ti", "Ti", "Ga", "Ga", "Ga", "Ti", "Ti", "Ti", "Ga", "Ga", "Ga", "Ti", "Ti", "Ga", "Te", "Te", "Te", "Te", "Zn", "Zn", "Zn", "Zn", "Te", "Te", "Te", "Te", "Zn", "Zn", "Zn", "Zn", "Te", "Te", "Te", "Te", "Zn", "Zn", "Zn", "Zn", "Te", "Te", "Te", "Te", "Zn", "Zn", "Zn", "Zn", "Te", "Te", "Te", "Te", "Zn", "Zn", "Zn", "Zn", "Te", "Te", "Te", "Te", "Zn", "Zn", "Zn", "Zn", "Te", "Te", "Te", "Te", "Zn", "Zn", "Zn", "Te", "Te", "Te", "Te", "Ti", "Ti", "Ti", "Ga", "Ga", "Ga", "Ti", "Ti", "Ti", "Ga", "Ga", "Ga", "Ga", "Ga", "Ga", "Ga", "Ga", "Ga", "Ti", "Ti", "Ti", "Ga", "Ga", "Ga", "Ti", "Ti", "Ti", "Ga", "Ga", "Ga", "Ti", "Ti", "Ti", "Ga", "Ga", "Ga", "Ti", "Ti", "Ti", "Ga", "Ga", "Ga", "Ga", "Ga", "Ga", "Ga", "Ga", "Ga", "Ti", "Ti", "Ti"], "cartesian_positions_angstrom": [[2.0, 2.52, -14.727], [-0.892, 5.439, -14.667], [-3.768, 8.264, -14.63], [1.864, 5.224, -14.296], [-1.07, 8.148, -14.256], [-3.904, 11.041, -14.173], [-2.616, 3.714, -13.606], [0.277, 0.818, -13.488], [-5.351, 6.577, -13.281], [0.111, 3.61, -12.829], [-5.667, 9.308, -12.691], [-2.611, 6.444, -12.511], [-2.91, 9.286, -12.429], [2.867, 3.373, -12.428], [0.053, 6.286, -12.411], [-0.139, 8.757, -11.711], [-1.776, 1.914, -11.718], [0.982, 1.95, -11.02], [-2.062, 4.354, -10.226], [-6.481, 8.42, -10.029], [-2.293, 8.201, -10.019], [2.195, 4.408, -9.707], [-4.28, 4.308, -8.576], [-4.411, 8.668, -8.396], [-8.56, 8.639, -8.33], [-0.093, 4.399, -8.334], [0.002, 2.198, -6.881], [-0.007, 6.571, -6.9], [-4.339, 6.441, -6.951], [-4.308, 10.784, -6.866], [-2.162, 10.809, -5.35], [2.162, 2.162, -5.35], [2.162, 6.486, -5.35], [-2.162, 6.486, -5.35], [-6.486, 8.647, -3.822], [2.162, 4.324, -3.822], [-2.162, 4.324, -3.822], [-2.162, 8.647, -3.822], [0.0, 8.647, -2.293], [-4.324, 8.647, -2.293], [4.324, 4.324, -2.293], [0.0, 4.324, -2.293], [-4.324, 6.486, -0.764], [-4.324, 10.809, -0.764], [0.0, 2.162, -0.764], [0.0, 6.486, -0.764], [2.162, 6.486, 0.764], [-2.162, 6.486, 0.764], [-2.162, 10.809, 0.764], [2.162, 2.162, 0.764], [-2.162, 4.324, 2.293], [-2.162, 8.647, 2.293], [-6.486, 8.647, 2.293], [2.162, 4.324, 2.293], [4.324, 4.324, 3.822], [0.0, 4.324, 3.822], [0.0, 8.647, 3.822], [-4.324, 8.647, 3.822], [0.0, 2.162, 5.35], [0.0, 6.486, 5.35], [-4.324, 6.486, 5.35], [-4.324, 10.809, 5.35], [-2.146, 10.988, 6.895], [2.162, 2.135, 6.924], [2.156, 6.318, 6.881], [-2.171, 6.474, 6.843], [-2.197, 4.255, 8.306], [-2.127, 8.701, 8.313], [2.301, 4.254, 8.486], [-6.639, 8.704, 8.542], [-4.348, 8.858, 9.669], [0.043, 4.163, 9.688], [-0.011, 8.495, 9.845], [-4.201, 6.52, 11.104], [-0.636, 1.965, 11.208], [-0.136, 6.278, 11.381], [-4.011, 10.54, 11.951], [-2.571, 3.09, 13.045], [-8.328, 8.84, 13.146], [-5.824, 6.273, 13.216], [-2.857, 5.835, 13.436], [0.182, 3.082, 13.513], [-5.805, 8.801, 13.628], [-0.249, 5.658, 14.154], [-3.24, 8.602, 14.228], [-5.921, 11.344, 14.26], [-0.432, 8.437, 14.501], [2.542, 5.451, 14.635], [-3.225, 11.375, 15.017], [-1.807, 3.975, 15.386], [0.96, 1.223, 15.468], [-4.663, 6.85, 15.453], [-1.912, 6.885, 16.037], [-4.846, 9.704, 16.143], [0.992, 3.996, 16.117], [-2.035, 9.613, 16.68], [3.709, 3.865, 16.728], [0.839, 6.75, 16.61], [-3.745, 5.024, 17.342], [-6.635, 7.914, 17.458], [-0.882, 2.153, 17.388], [-3.881, 7.759, 17.788], [1.856, 2.008, 17.81], [-1.015, 4.895, 17.729], [-1.137, 7.644, 18.539], [-4.03, 10.519, 18.598], [1.733, 4.766, 18.572], [-5.598, 6.073, 19.354], [0.168, 0.308, 19.381], [-2.722, 3.19, 19.318], [-2.868, 5.917, 19.684], [-5.747, 8.806, 19.765], [0.011, 3.042, 19.713], [-3.133, 8.538, 20.454], [2.635, 2.771, 20.476], [-0.249, 5.659, 20.43], [-0.352, 8.443, 21.022], [-3.233, 11.314, 21.072], [2.537, 5.556, 21.052], [-4.747, 6.917, 21.692], [1.032, 1.15, 21.731], [-1.873, 4.036, 21.656], [-1.966, 6.835, 22.315], [-4.825, 9.736, 22.414], [0.94, 3.941, 22.345], [-2.052, 9.615, 22.918], [3.725, 3.845, 22.98], [0.819, 6.74, 22.884]]}, "structure_relaxed_in_r2scan": {"lattice_angstrom": [[4.324, 4.324, 0.0], [-8.647, 8.647, 0.0], [-2.892, -0.366, 38.298]], "species": ["Ga", "Ga", "Ga", "Ti", "Ti", "Ti", "Ga", "Ga", "Ga", "Ti", "Ti", "Ti", "Ga", "Ga", "Ga", "Ti", "Ti", "Ga", "Te", "Te", "Te", "Te", "Zn", "Zn", "Zn", "Zn", "Te", "Te", "Te", "Te", "Zn", "Zn", "Zn", "Zn", "Te", "Te", "Te", "Te", "Zn", "Zn", "Zn", "Zn", "Te", "Te", "Te", "Te", "Zn", "Zn", "Zn", "Zn", "Te", "Te", "Te", "Te", "Zn", "Zn", "Zn", "Zn", "Te", "Te", "Te", "Te", "Zn", "Zn", "Zn", "Zn", "Te", "Te", "Te", "Te", "Zn", "Zn", "Zn", "Te", "Te", "Te", "Te", "Ti", "Ti", "Ti", "Ga", "Ga", "Ga", "Ti", "Ti", "Ti", "Ga", "Ga", "Ga", "Ga", "Ga", "Ga", "Ga", "Ga", "Ga", "Ti", "Ti", "Ti", "Ga", "Ga", "Ga", "Ti", "Ti", "Ti", "Ga", "Ga", "Ga", "Ti", "Ti", "Ti", "Ga", "Ga", "Ga", "Ti", "Ti", "Ti", "Ga", "Ga", "Ga", "Ga", "Ga", "Ga", "Ga", "Ga", "Ga", "Ti", "Ti", "Ti"], "cartesian_positions_angstrom": [[1.981, 2.486, -14.702], [-0.887, 5.404, -14.661], [-3.78, 8.225, -14.597], [1.865, 5.193, -14.318], [-1.058, 8.123, -14.276], [-3.932, 11.011, -14.202], [-2.602, 3.694, -13.6], [0.281, 0.807, -13.474], [-5.353, 6.56, -13.291], [0.108, 3.622, -12.783], [-5.665, 9.301, -12.674], [-2.608, 6.364, -12.518], [-2.879, 9.277, -12.439], [2.917, 3.36, -12.41], [0.077, 6.278, -12.434], [-0.152, 8.748, -11.72], [-1.78, 1.919, -11.707], [1.015, 1.952, -11.03], [-2.052, 4.35, -10.229], [-6.476, 8.425, -10.024], [-2.294, 8.229, -10.031], [2.161, 4.421, -9.697], [-4.25, 4.33, -8.586], [-4.421, 8.681, -8.381], [-8.568, 8.659, -8.344], [-0.111, 4.413, -8.316], [-0.0, 2.2, -6.875], [-0.011, 6.587, -6.89], [-4.335, 6.452, -6.943], [-4.304, 10.805, -6.868], [-2.162, 10.809, -5.35], [2.162, 2.162, -5.35], [2.162, 6.486, -5.35], [-2.162, 6.486, -5.35], [-6.486, 8.647, -3.822], [2.162, 4.324, -3.822], [-2.162, 4.324, -3.822], [-2.162, 8.647, -3.822], [0.0, 8.647, -2.293], [-4.324, 8.647, -2.293], [4.324, 4.324, -2.293], [0.0, 4.324, -2.293], [-4.324, 6.486, -0.764], [-4.324, 10.809, -0.764], [0.0, 2.162, -0.764], [0.0, 6.486, -0.764], [2.162, 6.486, 0.764], [-2.162, 6.486, 0.764], [-2.162, 10.809, 0.764], [2.162, 2.162, 0.764], [-2.162, 4.324, 2.293], [-2.162, 8.647, 2.293], [-6.486, 8.647, 2.293], [2.162, 4.324, 2.293], [4.324, 4.324, 3.822], [0.0, 4.324, 3.822], [0.0, 8.647, 3.822], [-4.324, 8.647, 3.822], [0.0, 2.162, 5.35], [0.0, 6.486, 5.35], [-4.324, 6.486, 5.35], [-4.324, 10.809, 5.35], [-2.144, 10.989, 6.9], [2.16, 2.13, 6.928], [2.16, 6.316, 6.882], [-2.172, 6.483, 6.858], [-2.185, 4.253, 8.299], [-2.121, 8.71, 8.333], [2.325, 4.254, 8.478], [-6.647, 8.701, 8.545], [-4.353, 8.825, 9.68], [0.06, 4.223, 9.671], [0.014, 8.496, 9.862], [-4.136, 6.517, 11.132], [-0.591, 2.005, 11.224], [-0.125, 6.286, 11.404], [-4.037, 10.54, 11.986], [-2.565, 3.105, 13.059], [-8.379, 8.852, 13.15], [-5.833, 6.223, 13.178], [-2.884, 5.839, 13.496], [0.162, 3.113, 13.54], [-5.8, 8.785, 13.587], [-0.265, 5.686, 14.159], [-3.226, 8.578, 14.28], [-5.933, 11.338, 14.288], [-0.446, 8.422, 14.499], [2.513, 5.442, 14.63], [-3.225, 11.369, 15.022], [-1.793, 3.961, 15.387], [0.957, 1.221, 15.449], [-4.686, 6.834, 15.431], [-1.912, 6.88, 16.061], [-4.851, 9.698, 16.141], [0.981, 3.995, 16.125], [-2.025, 9.614, 16.674], [3.713, 3.88, 16.706], [0.835, 6.755, 16.604], [-3.744, 5.021, 17.347], [-6.646, 7.906, 17.452], [-0.891, 2.151, 17.397], [-3.882, 7.749, 17.747], [1.85, 2.003, 17.781], [-1.014, 4.9, 17.719], [-1.141, 7.647, 18.552], [-4.036, 10.521, 18.599], [1.726, 4.759, 18.575], [-5.605, 6.07, 19.352], [0.161, 0.306, 19.372], [-2.727, 3.19, 19.314], [-2.863, 5.929, 19.68], [-5.747, 8.81, 19.745], [0.02, 3.042, 19.709], [-3.146, 8.531, 20.465], [2.623, 2.761, 20.501], [-0.257, 5.647, 20.452], [-0.362, 8.436, 21.005], [-3.243, 11.305, 21.058], [2.531, 5.554, 21.043], [-4.766, 6.924, 21.685], [1.006, 1.14, 21.719], [-1.876, 4.035, 21.644], [-1.96, 6.84, 22.314], [-4.823, 9.737, 22.417], [0.947, 3.955, 22.347], [-2.041, 9.611, 22.891], [3.724, 3.838, 22.961], [0.813, 6.757, 22.848]]}}], "notes_on_the_results": {"notes": ["in cells 1 and 2 the two interfaces together are rich in the semiconductor's anions, as the search could choose among a face's endings and add atoms; a real contact with fewer to draw on could have another barrier", "at hole barriers under −0.01 eV the Fermi level is inside r²SCAN's own valence band, whose holes may hold the barrier up", "the search could add or remove atoms at the chemical potentials given, as if from a reservoir, and the interface energy includes what that gained; had the two crystals been their only source, with pure elements left over, the same cells would give 1.54 J/m², or less if those elements reacted in turn", "the calculated gap is 0.2 to 0.4 eV narrower than the measured one"]}, "run_times": ["structure search with the learned potential PET-MAD, 2 runs (66 to 128 atoms): 435 to 882 s each on 16 vCPUs (AMD EPYC).", "r²SCAN relaxation in our DFT code, 2 runs (66 to 128 atoms): 82 to 161 s each on 16 vCPUs (Intel Xeon).", "r²SCAN single point in our DFT code (66 atoms): 311 s on 16 vCPUs (Intel Xeon).", "r²SCAN single point in our DFT code (128 atoms): 126 s on 16 vCPUs (AMD EPYC)."]}